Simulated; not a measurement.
{"formula": "VMn4Ru", "space_group": "C2", "property": "plasma frequency and Fermi velocity", "method": {"name": "r²SCAN", "program": "The DFT code and BoltzTraP2 26.3.1", "known_error": "In our tests on 28 metals, its plasma frequencies missed the measured ones by 13% in the median and were mostly too high, most of all in the magnets Fe and FeSn, at 1.7 and 2.6 times the measured."}, "notes": ["BoltzTraP2 interpolated the bands from 951 irreducible k-points. The sums over the Fermi surface are at 300 K, without spin–orbit coupling. The plasma frequency is Drude's, unscreened. All electrons are taken to have one mean free path λ, which isn't calculated. Correlations that make electrons heavier are left out.", "These are the figures of the magnetic order that is given, and can change much with that order.", "The remaining notes are on the crystal's structure and ground state.", "r²SCAN can give a metal moments that are too large, or that the real one lacks, and can choose the wrong order.", "r²SCAN's large moments on Mn made several metals' volumes over 5% too large in our tests."], "values": {"plasma_frequency_eV": 1.8, "rms_fermi_velocity_1e5_m_per_s": 1.33, "resistivity_times_mean_free_path_1e-16_ohm_m2": 21.7, "lowest_plasma_frequency_eV": 1.63, "highest_plasma_frequency_eV": 2.03, "resistivity_times_mean_free_path_along_best_axis_1e-16_ohm_m2": 18.6, "resistivity_times_mean_free_path_along_worst_axis_1e-16_ohm_m2": 24.6}, "structure": {"cell": {"a": 6.88, "b": 6.855, "c": 4.811, "beta": 133.84}, "sites": [["V", "2a", 0, 0, 0], ["Mn", "4c", 0.0481, 0.6212, 0.7889], ["Mn", "4c", 0.2449, 0.8866, 0.7087], ["Ru", "2b", 0, 0.2551, 0.5]], "relaxed_in": "r²SCAN", "starting_structure": "a calculated one from the Alexandria database"}, "ground_state": {"method": "r²SCAN", "program": "dft", "energy_above_hull_meV_per_atom": 253, "magnetic_order": "antiferromagnetic"}, "notes_on_the_results": {"notes": ["The plasma frequency is 2.03 eV at 8° from a, 1.72 along b and 1.63 at 8° from the normal to the ab plane, with a root mean square of 1.80. On their own k-mesh, these sums have 0.96 states per eV and atom at the Fermi level.", "The resistivity times λ is 18.6 × 10⁻¹⁶ Ω m² at 12° from a, 22.8 along b and 24.6 at 12° from the normal to the ab plane, with a harmonic mean of 21.7.", "The remaining notes are on the crystal's structure and ground state.", "The crystal's relaxation began in space group F-43m with 6 atoms in the primitive cell, and didn't keep that symmetry."]}, "run_times": {"this_property": ["r²SCAN single point with band energies, 6 runs (12 atoms, 500 k-points, spin-polarised): from 43 s (bands at 141 k-points) to 83 s (bands at 476 k-points) on 16 vCPUs (AMD EPYC), summing to 6.5 min.", "BoltzTraP2, band interpolation and Boltzmann transport, 3 runs (12 atoms, 14 bands): from 6 s (141 irreducible k-points) to 11 s (951 irreducible k-points) on 4 vCPUs (AMD EPYC), summing to 24 s.", "Together these used 1.8 vCPU-hours."]}}